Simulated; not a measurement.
{"formula": "CaCuIn6", "space_group": "P4/mmm", "property": "Bader charges", "method": {"name": "r²SCAN, with Bader's analysis of the density", "program": "our DFT code", "known_error": "In our tests on over 100 crystals, our DFT code's and VASP's mean charges of an element differed by 0.01 e in the median, and by about 0.3 e at most, in perchlorates, where our DFT code's match a calculation with all the electrons."}, "notes": ["Sites are numbered by element in the order of the structure's list, and are given only where an element's atoms differ by 0.05 e or more.", "A Bader charge is not an oxidation state: in a salt it's usually smaller, and in an alloy it also counts how the atoms share the space.", "Our own script averages the atoms' charges, and gives any maximum of the density on a bond between two like atoms of a non-metal or metalloid to those atoms.", "Electrons between the atoms, as in an electride, count as an atom's unless the density has a maximum there."], "values": {"mean_charges_e": {"Ca": 1.41, "Cu": -0.42, "In": -0.17}, "charges_of_unlike_sites_e": {"In1": -0.6, "In2": 0.05}, "mean_basin_volumes_Å3": {"Ca": 17.4, "Cu": 17.1, "In": 27.7}}, "structure": {"cell": {"a": 4.628, "c": 9.379}, "sites": [["Ca", "1a", 0, 0, 0], ["Cu", "1b", 0, 0, 0.5], ["In", "2h", 0.5, 0.5, 0.1464], ["In", "4i", 0, 0.5, 0.3381]], "relaxed_in": "r²SCAN", "starting_structure": "a calculated one from the Alexandria database"}, "ground_state": {"method": "r²SCAN", "program": "our DFT code", "energy_above_hull_meV_per_atom": 56, "magnetic_order": "none"}, "run_times": {"this_property": ["Our DFT code, r²SCAN single point with Bader charges (8 atoms, 432 k-points): 33 s on 4 vCPUs (Intel Xeon)."]}}